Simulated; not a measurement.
{"material": "MnAlGe on AlGaN₂(000-1)", "family": "contacts to nitride semiconductors", "design": {"semiconductor": "AlGaN2", "face": "(000-1)", "contact": "MnAlGe"}, "method": "Our DFT code. The contact is strained by up to 7% to fit the semiconductor's face, in up to eight orientations. For each, the learned potential PET-MAD searches where the two crystals end and how their outer atoms lie. Cells are ranked by its interface energy plus its energy for straining 1 nm of the contact. The lowest four, of those within 0.4 J/m² of the lowest, are relaxed in r²SCAN with PAW at 480 eV. Each alternates semiconductor and contact, with no vacuum and two interfaces, which are searched separately. Unless the face is polar, its barrier is the mean of the two. The electrostatic potential in the semiconductor's middle places the bulk's HSE06 band edges against r²SCAN's Fermi level, and the result is the mean over the cells. A cell's k-mesh is shifted to leave out the zone's centre and its other high-symmetry points, so that r²SCAN's narrow gap holds the Fermi level back less. VASP supplied the edges' small steps from the k-mesh to the true extrema, and the valence edge's rise by spin–orbit coupling.", "check_against_measurements": {"summary": "This method failed its comparison with measurements on such contacts. Against published electron barriers of 13 contacts on GaN and AlN, it was 1.16 eV off (root mean square), though studies of n-type and p-type layers differ by more than that among themselves. Within one study, the difference between two contacts was 1.00 eV off, which is worse than the 0.42 eV of predicting none. AlGaN₂, BN, most compounds and interface energies are unchecked. That comparison came before the search was made to favour stoichiometric faces, and a rerun of most of its cases was still worse than predicting none. The calculated gaps of GaN and AlN are 3.15 and 5.61 eV, against a measured 3.43 (Liu et al., MRS Proceedings) and 6.02 (Physical Review B 82, 075208, 2010). So these values are this method's, and aren't known to be a real contact's.", "properties": {}}, "no_result": "1 of its 1 cells gave no result, as their electrons didn't reach self-consistency, their distances or energies were impossible, or their runs were lost.", "run_times": ["structure search with the learned potential PET-MAD, 2 runs (105 to 144 atoms): 370 to 521 s each on 16 vCPUs (Intel Xeon)."]}